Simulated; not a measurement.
{"step": "Si–H → H in one of that atom's back bonds, in a cell of charge −1", "site": "a dangling bond on Si, backed by three Si", "place": "0.6 Å into the Si from interface 1, the upper (001) face of Si under HfO₂", "stack": "HfO₂ on Si(001)", "series": ["H that leaves one passivated site, to end in a back bond (at H111, a dangling bond on Si, backed by three Si) in a stack of HfO₂ on Si(001), by the charge", "the step X–H → H in one of that atom's back bonds, in a cell of charge −1 (X is the site's own atom), at the dangling bonds in a stack of HfO₂ on Si(001)"], "model": "The clean cell has 237 atoms and is 10.9 × 10.9 Å in the plane. It repeats 17 Å of Si and 14 Å of amorphous HfO₂, with no vacuum. The cell is a periodic stack of 17 Å of Si(001), at its own r²SCAN lattice in the plane, and 14 Å of amorphous HfO₂, of about 10.0 g/cm³. The channel's two faces have 24 Si–O and 4 Si–H bonds, and 2 Si–Si between their own atoms. The film has just enough oxygen to close every shell. The learned potentials NEP89 and PET-MAD melted the film and cooled it over about 160 ps, with restraints that kept the faces' chosen bonds, the layers and a small dipole, and kept it from crystallising. It was chosen from several such quenches for a clean gap and a weak field in the channel, in r²SCAN. r²SCAN made and undid 24 defects in it, to let it settle, and relaxed its atoms and its period. A real interface has many local structures, and this is only one model.", "method": "Plane-wave PAW DFT in our DFT code, with waves that fade out about a cutoff of 510 eV and end at 561, the one k-point (¼, ¼, ¼) and 0.01 eV of Gaussian smearing. A model of springs sketched routes for this step, with its possible partners and the sides from which they meet. A learned potential followed those, and proposed 2 routes. The meta-GGA r²SCAN took a single point at each one's top, and relaxed the ends of each, with all atoms free in a fixed lattice. It ran a climbing-image nudged elastic band of five inner images on 2 of them, and the one with about the lowest top is given, with a preference for the named bonds and for low ends. The values in the screened hybrid HSE06 and the double range-separated hybrid HISS are single points on r²SCAN's structures. A charge's periodic images are removed by this study's own solution of Komsa and Pasquarello's model for layered dielectrics. A band edge is the bulk's in the same functional, lined up by the potential in its layer. Every functional's start, top and end were solved with a search for lower electronic states. This is one step at one site of one model, and another mechanism can be lower. The energies have no vibrations, tunnelling or temperature.", "known_errors": "Against 10 measured activation energies of H₂'s reaction with dangling bonds and of the H's loss, with zero-point terms, HSE06 was 0.35 eV off on average (16% of their size). That missed our marks, but beat predicting no change between like cases. The others' mean misses were: HISS 0.36 eV (17%), r²SCAN 0.39 eV (18%). At the Si and Ge of a channel, its barriers counted from H₂ in the gas were on average 0.33 eV too low (21%), and its energies to free an H atom 0.48 eV too high (18%). Some of the measured barriers count from H₂ dissolved in the oxide, which could move that first error by 0.1 eV (6%) either way. Those are all in Si, SiGe, SiC or SiO₂, and no other material's, passivant's or step's energy was checked. This stack's HSE06 barrier for holes from Si into amorphous HfO₂, as a mean over its interfaces, is 0.20 eV (8%) under the median of 6 laboratories' measurements, which span 0.6 eV. This stack's HSE06 barrier for electrons from the valence edge of Si into amorphous HfO₂, as a mean over its interfaces, is 0.07 eV (2%) under one laboratory's measurement. In 162 cases drawn at random, a wider search from another seed found a top over 0.1 eV lower in r²SCAN for 11, by up to 1.05 eV (65% of its barrier). In 124 cases, VASP's r²SCAN barrier on the same structures differed by 0.01 eV on average (0.9%).", "notes": ["The hybrids' values are single points on r²SCAN's path.", "In HSE06, HISS and r²SCAN throughout the step a carrier stays in the stack's own bands, or on atoms further from the site, so the reacting atoms have another charge than the cell's, and the energies have no correction."], "conventions": "The reaction energy is the end's less the start's. Each is this route's own local minimum, with the reactants or the products side by side, and their lowest form can lie well under it. Atoms keep their numbers in the clean stack, but for added ones and the site's own H, which follow those, and z runs across the layers. Each near atom is given in one periodic image, so a bond may cross the cell's edge. An IAO charge is an atom's charge in our DFT code's intrinsic atomic orbitals. This thin cell's gap is wider than the bulk's, so it can hold a carrier on atoms that it would leave in a thick layer.", "bonds_in_r²SCAN": {"broken": ["Si99–Si100"], "formed": ["Si99–H238"]}, "barrier_eV": {"HSE06": 1.51, "HISS": 1.65, "r²SCAN": 1.42}, "reverse_barrier_eV": {"HSE06": 0.11, "HISS": 0.15, "r²SCAN": 0.1}, "reaction_energy_eV": {"HSE06": 1.4, "HISS": 1.5, "r²SCAN": 1.33}, "agreement_of_the_functionals": {"spread_of_the_barrier": "0.23 eV, or 15% of HSE06's barrier", "all_give_the_reaction_energy_one_sign": true}, "paths": {"r²SCAN": {"distance_along_it_angstrom": [0.0, 0.45, 0.87, 1.29, 1.76, 2.13, 2.49], "uncorrected_energy_eV": [0.0, 0.07, 0.38, 1.09, 1.42, 1.36, 1.33], "lengths_angstrom": {"Si99–Si100": [2.4, 2.38, 2.41, 2.69, 3.02, 3.2, 3.31], "Si99–H238": [3.15, 2.92, 2.52, 2.2, 1.92, 1.74, 1.67]}}}, "hydrogen's_vibrations_in_r²SCAN": {"moving_atoms_with_all_others_held": ["H238"], "harmonic_modes_per_cm": {"start": [568, 604, 2196], "top": ["281i", 608, 1910], "end": [580, 601, 1595]}, "zero_point_energy_to_add_eV": {"barrier": {"H": -0.053, "D": -0.037}, "reverse_barrier": {"H": -0.016, "D": -0.011}, "reaction_energy": {"H": -0.037, "D": -0.026}}}, "rates": {"about": "Estimates as (kT/h) exp(−barrier/kT), with any zero-point term above, and with no entropy or tunnelling. They are for atoms that already lie as at that end, so the supply of a reactant isn't in them. A barrier under 0.15 eV has none, nor has a path with no top between its ends, or an end that is held or that lies over a dip. The isotope ratio is from the harmonic partition functions of the modes above. An error of 0.1 eV is a factor of 18 at 125 °C, and of 6 at 400 °C.", "forward at 125 °C": {"log10_per_second": {"HSE06": -5.5, "HISS": -7.3, "r²SCAN": -4.4}, "spread_in_decades": 2.9, "rate_over_that_with_D_for_every_moving_H": 1.8}, "forward at 400 °C": {"log10_per_second": {"HSE06": 2.2, "HISS": 1.2, "r²SCAN": 2.9}, "spread_in_decades": 1.7, "rate_over_that_with_D_for_every_moving_H": 1.6}}, "electrons_in_HSE06": {"gap of Si, eV": 1.13, "start": {"iao_charges": {"H238": -0.08, "Si100": 0.04, "Si99": 0.6}, "hirshfeld_spins": {"Si83": 0.03, "Si75": 0.03, "Si80": 0.03, "Si86": 0.03}}, "top": {"iao_charges": {"H238": -0.07, "Si100": -0.12, "Si99": 0.73}, "hirshfeld_spins": {"Si83": 0.03, "Si75": 0.03, "Si80": 0.03, "Si86": 0.03}}, "end": {"iao_charges": {"H238": -0.14, "Si100": -0.07, "Si99": 0.81}, "hirshfeld_spins": {"Si80": 0.03, "Si83": 0.03, "Si86": 0.03, "Si75": 0.02}}}, "ends_in_r²SCAN": {"start": [{"atom": "H238", "bonds_angstrom": {"Si100": 1.482}}, {"atom": "Si100", "bonds_angstrom": {"H238": 1.482, "Si91": 2.343, "Si92": 2.366, "Si99": 2.4}, "bond_angles_degrees": [106.3, 107.2, 108.1, 108.5, 112.2, 114.3]}, {"atom": "Si99", "bonds_angstrom": {"O110": 1.623, "Si89": 2.35, "Si96": 2.362, "Si100": 2.4}, "bond_angles_degrees": [102.6, 104.7, 108.5, 110.8, 112.3, 117.0]}], "end": [{"atom": "H238", "bonds_angstrom": {"Si99": 1.671, "Si100": 1.675}, "bond_angles_degrees": [162.4]}, {"atom": "Si100", "bonds_angstrom": {"H238": 1.675, "Si91": 2.352, "Si92": 2.397}, "bond_angles_degrees": [93.2, 94.6, 107.7]}, {"atom": "Si99", "bonds_angstrom": {"O110": 1.598, "H238": 1.671, "Si89": 2.338, "Si96": 2.353}, "bond_angles_degrees": [98.3, 103.8, 107.6, 112.1, 112.6, 120.3]}]}, "near_atoms_in_r²SCAN_angstrom": {"start": {"H238": [0.76, 0.93, 0.42], "Si100": [0.57, 0.48, -0.98], "Si99": [-1.07, -1.26, -0.91], "O110": [-1.43, -1.71, 0.6], "Si91": [-0.3, 2.28, -2.2], "Si92": [2.52, -0.42, -1.98], "O192": [2.5, 0.76, 1.96], "Si96": [-2.83, -0.37, -2.21], "Si89": [-0.09, -3.04, -2.1], "O164": [0.26, 3.16, 1.92], "O157": [-2.19, 1.62, 2.68], "O106": [-3.12, 2.35, -0.42], "Hf146": [-2.19, -2.27, 2.34], "O210": [0.1, 0.52, 3.96], "Hf182": [1.92, -0.51, 3.51], "Si84": [1.24, -1.73, -3.53], "Si83": [-1.61, 1.01, -3.67], "Hf224": [2.26, 2.87, 2.08], "Si97": [-1.98, 3.47, -1.08], "Si98": [1.51, -4.17, -0.73], "O112": [3.6, 2.75, 0.35], "Hf154": [4.56, 0.87, 1.39], "Si82": [1.13, 3.72, -3.43], "Si87": [3.81, 0.94, -3.48], "Si81": [-1.53, -4.41, -3.45]}, "top, those over 0.1 Å from the start": {"H238": [0.0, 0.0, 0.0], "Si100": [0.96, 0.92, -0.78]}, "end, those over 0.1 Å from the start": {"H238": [-0.12, -0.17, -0.54], "Si100": [1.02, 1.05, -0.69], "Si99": [-1.2, -1.39, -0.91], "O110": [-1.55, -1.85, 0.58], "Si92": [2.52, -0.32, -1.96]}}, "other_routes_in_r²SCAN": ["Its top lies 0.15 eV over the given one's."], "run_times": ["r²SCAN relaxation in our DFT code (237 atoms): 120 s on 16 vCPUs (AMD EPYC).", "r²SCAN single point with a search for lower states in our DFT code, 4 runs (237 atoms): 243 to 1,131 s each on 16 vCPUs (AMD EPYC, Intel Xeon).", "sketches of the reaction's routes from a model of springs: 5 s on 2 vCPUs (AMD EPYC).", "searches for saddles and their ends with a learned potential, and not DFT (237 atoms): 10 s on one shared H100.", "r²SCAN single point in our DFT code, 2 runs (237 atoms): 148 to 262 s each on 16 vCPUs (Intel Xeon, Intel Xeon 6975P-C).", "r²SCAN relaxation of a reaction's end in our DFT code, 4 runs (237 atoms): 186 to 636 s each on 16 vCPUs (AMD EPYC, AMD EPYC 9755, Intel Xeon).", "r²SCAN elastic band in our DFT code, 2 runs (237 atoms): 1,038 to 3,724 s each on 32 vCPUs (AMD EPYC, Intel Xeon).", "HSE06 single point with a search for lower states in our DFT code, 4 runs (237 atoms): 1,931 to 4,437 s each on 32 vCPUs (AMD EPYC 9755, Intel Xeon).", "HISS single point with a search for lower states in our DFT code, 3 runs (237 atoms): 2,005 to 2,109 s each on 32 vCPUs (AMD EPYC, Intel Xeon).", "HISS single point with a search for lower states in our DFT code (237 atoms): 79 s on one H100.", "r²SCAN displacements of hydrogen in our DFT code, 3 runs (237 atoms): 538 to 989 s each on 16 vCPUs (AMD EPYC, Intel Xeon)."]}